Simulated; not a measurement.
{"formula": "ScHfZrIn", "space_group": "P4/nmm", "property": "relaxed structure and formation energy", "method": {"name": "r²SCAN", "program": "dft", "known_error": "On alloys and other crystals with few anions or none in our tests, it missed measured formation enthalpies by 0.05 eV per atom and volumes by 1.5% on average. Its competing phases and elements may have used any of our builds. Put on one zero, their energies agreed within 0.13 meV per atom in nine of ten, but about one magnetic run in fifty ended in another state."}, "notes": ["A learned potential took the relaxation's first steps, and DFT finished it. No distortion of lower symmetry was looked for, except any that an order of spins or orbitals brings, so the crystal may be unstable against one.", "The values with spin–orbit coupling rest on a further run, with no atom moved and the spins started along c. All the others leave it out.", "The hull is built from a list of measured and predicted phases of these elements, in the same method. Most of those were relaxed by a learned potential and then loosely by DFT, which in a few left the potential's cell as it was.", "In our tests the cohesive energies of 22 transition metals missed by 0.4 eV per atom on average, and a compound carries its elements' errors in proportion.", "The states at the Fermi level are averaged over about 0.1 eV.", "Our list of phases has no other structure of this formula, so none was compared."], "caution": "Some of these results are doubtful; see the notes after them.", "values": {"formation_energy_eV_per_atom": -0.242, "energy_above_hull_meV_per_atom": 71, "cohesive_energy_eV_per_atom": 4.86, "band_gap_eV": 0.0, "states_at_fermi_level_per_eV_per_atom": 0.88, "unenhanced_sommerfeld_coefficient_mJ_per_K2_per_mol_of_atoms": 2.07, "density_g_per_cm3": 7.96, "volume_Å3_per_atom": 22.39, "magnetic_order": "antiferromagnetic", "kind_of_order_is_decided_in_this_method": false, "net_moment_μB_per_formula_unit": 0.0, "formation_energy_with_spin_orbit_eV_per_atom": -0.245, "band_gap_with_spin_orbit_eV": 0.0, "states_at_fermi_level_with_spin_orbit_per_eV_per_atom": 0.87, "dimensions_of_bonding": 3, "is_polar": false, "nearest_neighbours_Å": {"Hf–Hf": 3.09, "Sc–Sc": 3.09, "Zr–In": 3.09}, "neighbours": {"Sc": "4 Sc at 3.09 Å, 4 In at 3.21 Å and 4 Zr at 3.26 Å [cuboctahedron]", "Hf": "4 Hf at 3.09 Å, 4 Zr at 3.15 Å and 4 In at 3.21 Å [cuboctahedron]", "Zr": "4 In at 3.09 Å, 4 Hf at 3.15 Å and 4 Sc at 3.26 Å [cuboctahedron]", "In": "4 Zr at 3.09 Å, 4 Hf at 3.21 Å and 4 Sc at 3.21 Å [cuboctahedron]"}, "lowest_mixture_of_other_formulas": [{"formula": "Sc5ZrIn3", "space_group": "P6_3/mcm", "share_of_atoms": 0.321, "formation_energy_eV_per_atom": -0.462, "structure_is_from": "Alexandria"}, {"formula": "Zr3In", "space_group": "Pm-3m", "share_of_atoms": 0.286, "formation_energy_eV_per_atom": -0.298, "structure_is_from": "the Materials Project"}, {"formula": "Hf", "share_of_atoms": 0.25}, {"formula": "ScIn", "space_group": "P4/mmm", "share_of_atoms": 0.143, "formation_energy_eV_per_atom": -0.556, "structure_is_from": "the Materials Project"}], "energy_above_that_mixture_meV_per_atom": 71}, "structure": {"origin_choice": 2, "cell": {"a": 4.367, "c": 9.39}, "sites": [["Sc", "2a", 0.75, 0.25, 0], ["Hf", "2b", 0.75, 0.25, 0.5], ["Zr", "2c", 0.25, 0.25, 0.2583], ["In", "2c", 0.25, 0.25, 0.75]], "relaxed_in": "r²SCAN", "before_relaxation": {"source": "a calculated one from the Alexandria database", "space_group": "P4/nmm", "origin_choice": 2, "cell": {"a": 4.385, "c": 9.337}, "sites": [["Sc", "2a", 0.75, 0.25, 0], ["Hf", "2b", 0.75, 0.25, 0.5], ["Zr", "2c", 0.25, 0.25, 0.257], ["In", "2c", 0.25, 0.25, 0.751]]}}, "notes_on_the_results": {"notes": ["The formation energy is relative to hcp Sc (ferromagnetic in r²SCAN, unlike the real metal; the moments lower that metal by about 40 meV per Sc atom), hcp Hf, ω-Zr (lower in r²SCAN than its usual form) and tetragonal In.", "The magnetic order is undecided, since the lowest states are too close to rank with confidence. Only some starts reach its moments, and DFT often gives such a metal moments that the real one lacks, so this one's may not be real."]}, "run_times": {"relaxation_and_ground_state": ["The learned potential PET-MAD, first guess at the structure, which DFT may not use (8 atoms): 19 s on 4 vCPUs (AMD EPYC).", "r²SCAN single point, 18 runs: from 9 s (8 atoms, 192 k-points, light settings) to 51 s (16 atoms, 98 k-points, spin-polarised, light settings) on 4 vCPUs (AMD EPYC), summing to 6.2 min.", "r²SCAN single point, 5 runs (16 atoms, spin-polarised): from 17 s (100 k-points, light settings) to 54 s (256 k-points) on 16 vCPUs (AMD EPYC), summing to 2.8 min.", "r²SCAN relaxation (8 atoms, 216 k-points, 5 steps): 25 s on 4 vCPUs (AMD EPYC).", "r²SCAN single point with band energies (16 atoms, 256 k-points, bands at 192 k-points, spin-polarised): 2.1 min on 16 vCPUs (AMD EPYC).", "r²SCAN single point with density of states (16 atoms, 72 k-points, 576-point k-mesh for the density of states, spin-polarised): 71 s on 16 vCPUs (AMD EPYC).", "r²SCAN+SOC single point with density of states (16 atoms, 72 k-points, 576-point k-mesh for the density of states): 3.8 min on 16 vCPUs (AMD EPYC).", "Together these used 3.1 vCPU-hours."]}}